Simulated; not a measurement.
{"formula": "Ba4GaO", "space_group": "P2_1/m", "property": "band gap", "method": {"name": "HSE06, without phonons or spin–orbit coupling", "program": "dft", "known_error": "In our tests HSE06 left no gap in two magnets that are measured to have one of about 1 eV or more."}, "notes": ["The calculation keeps the crystal's symmetry, so it could miss a gap that needs orbitals or charges to order, or atoms to pair.", "The remaining notes are on the crystal's structure and ground state.", "r²SCAN can give a metal moments that are too large, or that the real one lacks, and can choose the wrong order."], "caution": "The crystal's structure or ground state is in some doubt; see the notes after the results.", "structure": {"cell": {"a": 5.832, "b": 10.842, "c": 7.731, "beta": 91.03}, "sites": [["Ba", "2e", 0.242, 0.25, 0.2911], ["Ba", "2e", 0.7561, 0.25, 0.6127], ["Ba", "4f", 0.2535, 0.0644, 0.814], ["Ga", "2e", 0.7414, 0.25, 0.0334], ["O", "2e", 0.2069, 0.25, 0.6144]], "relaxed_in": "r²SCAN", "starting_structure": "a calculated one from the Alexandria database"}, "values": {"band_gap_eV": 0.0}, "ground_state": {"method": "r²SCAN", "program": "dft", "energy_above_hull_meV_per_atom": 38, "band_gap_eV": 0.0, "magnetic_order": "ferromagnetic", "kind_of_order_is_decided_in_this_method": false}, "notes_on_the_results": {"notes": ["Neither spin has a gap at the Fermi level in HSE06.", "The remaining notes are on the crystal's structure and ground state.", "The crystal's relaxation moved far from the starting structure.", "The magnetic order is undecided, since no order with opposed spins was tried."]}, "run_times": {"this_property": ["HSE06 single point with band energies (12 atoms, 45 k-points, bands at 12 k-points, spin-polarised): 10 min on 32 vCPUs (AMD EPYC)."]}}